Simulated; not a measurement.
{"formula": "Nb4AuC3", "space_group": "P6_3/mmc", "property": "Mössbauer parameters", "of": {"nucleus": "197Au"}, "method": {"name": "r²SCAN", "program": "dft", "known_error": "Those of linear gold(I) were 11 to 38% too small, and those of square-planar gold(III) up to 1.9 mm/s off, most of all where the measured one is near zero."}, "notes": ["Spin–orbit coupling is left out, which can move the gradients at and beside Au. In our tests it moved some heavy elements' by next to nothing, and Bi's in Bi₂Se₃ by over half.", "The line was fitted to shifts from −1.47 to +2.45 mm/s, so one outside that range may be further off."], "values": {"sites": {"Au": {"isomer_shift_mm_per_s": null, "quadrupole_splitting_mm_per_s": -3.61, "Vzz_1e21_V_per_m2": -34.1, "asymmetry": 0, "Vzz_axis": "along c"}}}, "structure": {"cell": {"a": 3.153, "c": 24.393}, "sites": [["Nb", "4e", 0, 0, 0.1557], ["Nb", "4f", "1/3", "2/3", 0.0546], ["Au", "2c", "1/3", "2/3", 0.25], ["C", "2a", 0, 0, 0], ["C", "4f", "1/3", "2/3", 0.6081]], "relaxed_in": "r²SCAN", "starting_structure": "a calculated one from the Open Quantum Materials Database"}, "ground_state": {"method": "r²SCAN", "program": "dft", "energy_above_hull_meV_per_atom": 35, "magnetic_order": "none"}, "notes_on_the_results": {"notes": ["The parameters are for atoms at rest. Velocities are for the γ ray of 77.3 keV. The splitting has the sign of eQVzz, for the ground level's tabulated quadrupole moment Q of +547 mb (Stone, IAEA, INDC(NDS)-0833, 2021).", "At Au the isomer shift comes out as +3.86 mm/s.", "By Löwdin's projections in the DFT code, Au's d orbitals hold 9.59 electrons, and dxy + dx²−y² − (dxz + dyz)/2 − dz² is +0.07, with z along the axis of Vzz. These counts move charge from anions to cations, so they compare only between sites with like neighbours, and to about 0.03 electron. A positive imbalance makes Vzz more positive, but uneven p orbitals, which aren't counted, often outweigh it.", "The isomer shift is against a source in Pt, from the density at the nucleus by a straight line that is fitted to the measured shifts of 12 sites. It misses those by nearly a fifth of their range, so the shift isn't given as a value."]}, "run_times": {"this_property": ["r²SCAN single point with electric field gradients (16 atoms, 1,200 k-points): 95 s on 4 vCPUs (Intel Xeon).", "r²SCAN single point with electric field gradients on a coarser k-mesh as a check (16 atoms, 512 k-points): 29 s on 4 vCPUs (Intel Xeon).", "r²SCAN single point (16 atoms, 512 k-points): 44 s on 4 vCPUs (Intel Xeon).", "Together these used 11 vCPU-minutes."]}}